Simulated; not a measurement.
{"formula": "Ni3Co3Te2O16", "space_group": "Cm", "property": "magnetic moments under pressure", "method": {"name": "r²SCAN+U (U = 2.4 eV on Ni and 2.3 eV on Co), from cells of slightly less and more volume with the shape and atoms relaxed, at 0 K", "program": "dft", "known_error": "In our tests of r²SCAN on three strongly magnetic metals, the net moment's fall with pressure was within 12% of the measured one in two of them, but three times too small in YFe₂, and in 29 crystals whose d ln m/d ln V was 1 or more, another meta-GGA found no magnetic order in half, and typically differed by a factor of two in the rest."}, "notes": ["The values leave out spin–orbit coupling.", "The remaining notes are on the crystal's structure and ground state.", "r²SCAN+U can choose the wrong magnetic order, or give one to a crystal that really has none."], "caution": "Some of these results are doubtful; see the notes after them.", "values": {"log_moment_slope_with_log_volume": 6.6, "hydrostatic_bulk_modulus_GPa": 131}, "structure": {"cell": {"a": 9.75, "b": 5.632, "c": 8.977, "beta": 90.35}, "sites": [["Ni", "2a", 0, 0, 0], ["Ni", "4b", 0.0864, 0.2515, 0.5005], ["Co", "2a", 0.3395, 0, 0.5021], ["Co", "4b", 0.2531, 0.2532, 0.0008], ["Te", "2a", 0.5002, 0, 0.7776], ["Te", "2a", 0.8349, 0, 0.2758], ["O", "2a", 0.0044, 0, 0.3797], ["O", "2a", 0.1693, 0, 0.5976], ["O", "2a", 0.1695, 0, 0.0986], ["O", "2a", 0.3311, 0, 0.8833], ["O", "2a", 0.5047, 0, 0.401], ["O", "2a", 0.6544, 0, 0.6351], ["O", "2a", 0.6855, 0, 0.1256], ["O", "2a", 0.8342, 0, 0.8975], ["O", "4b", 0.0863, 0.244, 0.8834], ["O", "4b", 0.2537, 0.2437, 0.381], ["O", "4b", 0.4111, 0.2746, 0.1236], ["O", "4b", 0.4239, 0.2245, 0.6283]], "relaxed_in": "r²SCAN+U (U = 2.4 eV on Ni and 2.3 eV on Co)", "starting_structure": "a calculated one from the Alexandria database"}, "ground_state": {"method": "r²SCAN+U", "program": "dft", "energy_above_hull_meV_per_atom": 133, "magnetic_order": "ferromagnetic"}, "notes_on_the_results": {"notes": ["With 2% less and more volume (steps of 0.02 in ln V), and the shape and atoms relaxed, in the same magnetic order, the pressure changes by +2.79 and −2.44 GPa, which is a bulk modulus of 131 GPa. Each 1% of volume changes a by 0.35%, b by 0.31% and c by 0.33%, and the angles too.", "The integral of the spin density's size, which is 0.19 μB per atom, changes by −13.69% when squeezed and by +12.71% when stretched, so d ln m/d ln V is 6.60. The net moment doesn't change.", "Its elastic constants didn't settle whether the structure is mechanically stable, and these results are for it with its symmetry kept.", "The remaining notes are on the crystal's structure and ground state.", "The crystal comes out as a metal with its U, which suits insulators: a U favours moments, and an order of charges or orbitals that would open a gap can be missed."]}, "run_times": {"this_property": ["r²SCAN+U relaxation in a fixed cell, 9 runs (24 atoms, 360 k-points, spin-polarised): from 3.0 min (5 steps) to 6.3 min (7 steps) on 16 vCPUs (AMD EPYC), summing to 39 min."]}}